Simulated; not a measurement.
{"formula": "Ba6Hf5S16", "space_group": "I4/mmm", "property": "surface energy and band edges", "of": {"face": "(1 0 1)", "terminations": ["S, with Ba at 0.22 Å, S at 0.44 Å, Ba at 0.66 Å, S at 0.88 Å, Ba at 1.08 Å, S at 1.36 Å and HfS at 1.58 Å beneath it as cut", "Ba, with S at 0.22 Å, Ba at 0.44 Å, S at 0.66 Å, Ba at 0.86 Å, S at 1.13 Å and HfS at 1.36 Å beneath it as cut"]}, "method": {"name": "r²SCAN+rVV10 on a slab", "program": "dft"}, "notes": ["The cut breaks 17.4 Ba–S (3.30 to 3.56 Å) and 3.6 Hf–S (2.48 to 2.49 Å) bonds per nm², for the two new faces together.", "The slab's two sides differ, so its energy and stress are their means, and any pair of numbers is in the order of the terminations.", "The slab is bare and stoichiometric. A learned potential (PET-OMat) chose its cut.", "The values leave out spin–orbit coupling."], "caution": "Some of these results are doubtful; see the notes after them.", "structure": {"cell": {"a": 4.968, "c": 55.343}, "sites": [["Ba", "4e", 0, 0, 0.2821], ["Ba", "4e", 0, 0, 0.3672], ["Ba", "4e", 0, 0, 0.4555], ["Hf", "2a", 0, 0, 0], ["Hf", "4e", 0, 0, 0.0903], ["Hf", "4e", 0, 0, 0.1813], ["S", "4c", 0, 0.5, 0], ["S", "4e", 0, 0, 0.045], ["S", "4e", 0, 0, 0.135], ["S", "4e", 0, 0, 0.2261], ["S", "8g", 0, 0.5, 0.0897], ["S", "8g", 0, 0.5, 0.1788]], "relaxed_in": "r²SCAN+rVV10", "starting_structure": "a calculated one from the Materials Project", "slab": {"atoms": 135, "thickness_A": 24.7, "surface_cell": {"a": 4.97, "b": 27.89, "gamma": 95.1}}}, "values": {"mean_surface_energy_J_per_m2": null, "ionisation_energy_eV": null, "electron_affinity_eV": null}, "ground_state": {"method": "r²SCAN+rVV10", "program": "dft", "energy_above_hull_meV_per_atom": 17, "magnetic_order": "none"}, "notes_on_the_results": {"notes": ["As cut, the slab has an electric field inside, from a polar cut or from charge that passes between its sides, and it wasn't relaxed. Another termination of this face needn't have one. Such a field tilts a slab's levels, and makes its energy depend on its thickness. So its figures are unreliable, and none is given as a value.", "The remaining notes are on the crystal's structure and ground state.", "At its size, the gap in r²SCAN+rVV10 is typically 20 to 40% too narrow, by our tests, and can be under half the real one."], "on_the_method": {"known_error": "None applies, since it gives no value."}}, "run_times": {"this_property": ["The learned potential PET-OMat, first guess at the structure, which DFT may not use (27 atoms): 10 s on 4 vCPUs (Intel Xeon).", "The learned potential PET-OMat, screening and relaxations of candidate slabs, 5 runs: from 9 s (at most 128 atoms) to 6.7 min (at most 128 atoms, 11 faces) on 16 vCPUs, summing to 12 min.", "r²SCAN+rVV10 relaxation in a fixed cell (27 atoms, 25 k-points, cell with vacuum, 4 steps): 23 s on 4 vCPUs (AMD EPYC 9R45).", "r²SCAN+rVV10 single point, 2 runs (27 atoms): 25 s (36 k-points, cell with vacuum) and 43 s (72 k-points) on 4 vCPUs.", "r²SCAN+rVV10 relaxation in a fixed cell, 3 runs (cell with vacuum): from 22 s (54 atoms, 25 k-points, 2 steps) to 5.7 min (216 atoms, 5 k-points, 6 steps) on 16 vCPUs (AMD EPYC), summing to 8.5 min.", "r²SCAN+rVV10 single point, 10 runs: from 31 s (27 atoms, 84 k-points) to 13 min (135 atoms, 22 k-points, cell with vacuum) on 16 vCPUs, summing to 52 min.", "r²SCAN+rVV10 single point (27 atoms, 16 k-points, cell with vacuum): 23 s on 4 vCPUs (AMD EPYC).", "r²SCAN+rVV10 single point with band energies, 3 runs: from 13 s (27 atoms, 49 k-points, bands at 1 k-point) to 13 min (216 atoms, 6 k-points, bands at 13 k-points, cell with vacuum) on 16 vCPUs (AMD EPYC), summing to 15 min.", "HSE06 single point with band energies (27 atoms, 49 k-points, bands at 2 k-points): 81 s on 32 vCPUs (AMD EPYC).", "HSE06 single point (27 atoms, 16 k-points, cell with vacuum): 56 s on 16 vCPUs (AMD EPYC).", "Together these used 25 vCPU-hours.", "These runs were for 4 cuts of its faces together."]}}